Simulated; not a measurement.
{"formula": "Mg2Ag9Sn", "space_group": "P4/mmm", "property": "Mössbauer parameters", "of": {"nucleus": "119Sn"}, "method": {"name": "r²SCAN", "program": "dft", "known_error": "In our tests its isomer shifts missed 27 measured ones by 0.12 mm/s on average, and its splittings were typically a quarter off, and too large for tin(II)."}, "notes": ["The parameters are for atoms at rest. Velocities are for the γ ray of 23.87 keV.", "The isomer shift is against CaSnO₃ or SnO₂, from the density at the nucleus by a straight line that is fitted to the measured shifts of 27 sites. How well it ranks similar crystals hasn't been tested.", "Spin–orbit coupling is left out, which can move the gradients at and beside Sn. In our tests it moved some heavy elements' by next to nothing, and Bi's in Bi₂Se₃ by over half.", "The remaining notes are on the crystal's structure and ground state.", "r²SCAN puts grey tin, the reference for Sn, about 0.1 eV per atom too far below white tin, the metal (against the real difference in Mehl et al., arXiv:2010.07168). So a metal's formation energy can be about 0.1 eV too high for each Sn atom, as our fit to measured intermetallics also finds, with a wide scatter. That changes its energy above the hull only where elemental Sn is a competing phase."], "caution": "Some of these results are doubtful; see the notes after them.", "values": {"sites": {"Sn": {"isomer_shift_mm_per_s": 2.03, "quadrupole_splitting_mm_per_s": null}}}, "structure": {"cell": {"a": 4.185, "c": 12.266}, "sites": [["Mg", "2g", 0, 0, 0.3367], ["Ag", "1c", 0.5, 0.5, 0], ["Ag", "2e", 0, 0.5, 0.5], ["Ag", "2h", 0.5, 0.5, 0.3372], ["Ag", "4i", 0, 0.5, 0.1736], ["Sn", "1a", 0, 0, 0]], "relaxed_in": "r²SCAN", "starting_structure": "a calculated one from the Alexandria database"}, "ground_state": {"method": "r²SCAN", "program": "dft", "energy_above_hull_meV_per_atom": 18, "magnetic_order": "none"}, "notes_on_the_results": {"notes": ["At Sn the quadrupole splitting comes out as 0.05 mm/s in size. That isn't given as a value, since a coarser mesh of k-points changes it by 0.05 mm/s."]}, "run_times": {"this_property": ["r²SCAN single point with electric field gradients (12 atoms, 864 k-points): 6 s on 16 vCPUs (AMD EPYC).", "r²SCAN single point with electric field gradients (12 atoms, 392 k-points): 37 s on 4 vCPUs (Intel Xeon).", "Together these used 4.1 vCPU-minutes."]}}